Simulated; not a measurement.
{"material": "amorphous Ti₀.₈Mg₀.₂O₁.₈ on 4H-SiC", "family": "amorphous insulators on GaN and silicon carbide", "design": {"channel": "4H-SiC", "host": "Ti", "guest": "Mg", "share": 0.2, "nitrogen": 0}, "what": "one periodic stack of amorphous Ti₀.₈Mg₀.₂O₁.₈ and 4H-SiC(0001), with two interfaces", "formula": "Mg7Ti28C120H24O75Si120", "method": "Quenched from the melt with the learned potential PET-MAD, and partly relaxed in r²SCAN with the channel's inner planes held. The barriers use this stack's line-up, HSE06 edges for the channel, and dielectric-dependent PBE0 edges for the vibrating glass. The channel is two mirrored halves, whose backs are capped with hydrogen and face each other across a gap.", "check_against_measurements": {"summary": "Barriers for holes were compared with 18 photoemission values from three groups, mostly of simple oxides on GaN. A change of insulator within one group's values was 0.63 eV off, against 1.03 eV for predicting no change, but among the metal oxides alone it was hardly better than predicting no change. Barriers for electrons failed the same check (1.6 eV off, no better than no change), and oxynitrides, the interface's own dipole and the other properties are unchecked.", "properties": {"barrier for holes": {"bar": "missed, with an error in a change of 0.63 eV, where 0.5 was allowed and predicting no change gives 1.03", "least_change_taken_as_resolved": "0.65 eV"}}, "failed": {"barrier for electrons": "an error in a change of 1.63 eV, against a bar of 0.50 and 1.60 for predicting no change"}}, "known_limit": "Against 12 measured cases on GaN and SiC, ten of this method's conduction edges were within about 0.8 eV, as often high as low. MgO's was about 3 eV too low, and that of an oxide of Al and Ti 1.5 eV too high. So a change in the barrier for electrons between insulators was no better than predicting none.", "caveats": ["By our own rule, a cell is partly crystallised if its cations' strongest Bragg peak is over half a perfect crystal's. Glassy ones have 0.15 to 0.4 of it, and some lie between.", "The hybrid's gaps of these glasses can miss those of real films by about 2 eV either way. Silica's is 9.9 eV against a measured 8.9 (Afanas'ev and Stesmans, 2000), and MgO's barriers on GaN are 2.3 eV for holes and 0.1 for electrons, against a measured 1.2 and 2.8 (Supardan and colleagues, 2019)."], "quench_ps": 13.8, "partly_crystallised": false, "strongest_bragg_peak_of_the_cations": 0.28, "barriers_ev": {"electrons": -0.228, "holes": 2.042}, "r2scan_gap_at_one_k_point_ev": 1.425, "largest_force_left_ev_angstrom": 0.131, "structure_from_learned_potential": {"lattice_angstrom": [[9.228, 5.328, 0.0], [-9.228, 5.328, 0.0], [0.0, 0.0, 42.844]], "sites_fractional": [["Si", 0.9956, 0.4996, 0.6399], ["Si", 0.1647, 0.8421, 0.6402], ["Si", 0.9976, 0.0034, 0.639], ["Si", 0.1678, 0.3365, 0.6387], ["Si", 0.3273, 0.671, 0.6413], ["Si", 0.3346, 0.1709, 0.6378], ["Si", 0.4989, 0.5041, 0.6405], ["Si", 0.665, 0.8396, 0.6408], ["Si", 0.4975, 0.0057, 0.6389], ["Si", 0.6636, 0.3359, 0.6391], ["Si", 0.8283, 0.6689, 0.6406], ["Si", 0.8295, 0.1692, 0.6393], ["C", 0.1619, 0.6704, 0.6263], ["C", 0.3324, 0.0034, 0.6239], ["C", 0.166, 0.1684, 0.6244], ["C", 0.3336, 0.5064, 0.6256], ["C", 0.497, 0.8365, 0.6262], ["C", 0.4996, 0.3387, 0.6244], ["C", 0.6637, 0.6713, 0.6258], ["C", 0.8311, 0.0033, 0.625], ["C", 0.6646, 0.1704, 0.6241], ["C", 0.8303, 0.503, 0.6254], ["C", 0.9951, 0.8345, 0.6252], ["C", 0.9989, 0.3344, 0.625], ["Si", 0.1657, 0.6673, 0.5816], ["Si", 0.3332, 0.0003, 0.5804], ["Si", 0.1664, 0.1667, 0.5806], ["Si", 0.3338, 0.5017, 0.5813], ["Si", 0.4994, 0.8335, 0.5815], ["Si", 0.5001, 0.3344, 0.5806], ["Si", 0.6661, 0.6676, 0.5814], ["Si", 0.8328, 0.0004, 0.581], ["Si", 0.6663, 0.1673, 0.5806], ["Si", 0.8329, 0.5007, 0.5811], ["Si", 0.9989, 0.833, 0.5811], ["Si", 0.9997, 0.3333, 0.581], ["C", 0.1667, 0.5, 0.5663], ["C", 0.3333, 0.8333, 0.5663], ["C", 0.1667, 1.0, 0.5663], ["C", 0.3333, 0.3333, 0.5663], ["C", 0.5, 0.6667, 0.5663], ["C", 0.5, 0.1667, 0.5663], ["C", 0.6667, 0.5, 0.5663], ["C", 0.8333, 0.8333, 0.5663], ["C", 0.6667, 1.0, 0.5663], ["C", 0.8333, 0.3333, 0.5663], ["C", 0.0, 0.6667, 0.5663], ["C", 0.0, 0.1667, 0.5663], ["Si", 0.1667, 0.5, 0.5221], ["Si", 0.3333, 0.8333, 0.5221], ["Si", 0.1667, 1.0, 0.5221], ["Si", 0.3333, 0.3333, 0.5221], ["Si", 0.5, 0.6667, 0.5221], ["Si", 0.5, 0.1667, 0.5221], ["Si", 0.6667, 0.5, 0.5221], ["Si", 0.8333, 0.8333, 0.5221], ["Si", 0.6667, 1.0, 0.5221], ["Si", 0.8333, 0.3333, 0.5221], ["Si", 0.0, 0.6667, 0.5221], ["Si", 0.0, 0.1667, 0.5221], ["C", 0.1667, 0.6667, 0.5074], ["C", 0.3333, 0.0, 0.5074], ["C", 0.1667, 0.1667, 0.5074], ["C", 0.3333, 0.5, 0.5074], ["C", 0.5, 0.8333, 0.5074], ["C", 0.5, 0.3333, 0.5074], ["C", 0.6667, 0.6667, 0.5074], ["C", 0.8333, 0.0, 0.5074], ["C", 0.6667, 0.1667, 0.5074], ["C", 0.8333, 0.5, 0.5074], ["C", 0.0, 0.8333, 0.5074], ["C", 0.0, 0.3333, 0.5074], ["Si", 0.1667, 0.6667, 0.4633], ["Si", 0.3333, 0.0, 0.4633], ["Si", 0.1667, 0.1667, 0.4633], ["Si", 0.3333, 0.5, 0.4633], ["Si", 0.5, 0.8333, 0.4633], ["Si", 0.5, 0.3333, 0.4633], ["Si", 0.6667, 0.6667, 0.4633], ["Si", 0.8333, 0.0, 0.4633], ["Si", 0.6667, 0.1667, 0.4633], ["Si", 0.8333, 0.5, 0.4633], ["Si", 0.0, 0.8333, 0.4633], ["Si", 0.0, 0.3333, 0.4633], ["C", 1.0, 0.5, 0.4488], ["C", 0.1667, 0.8333, 0.4488], ["C", 0.0, 0.0, 0.4488], ["C", 0.1667, 0.3333, 0.4488], ["C", 0.3333, 0.6667, 0.4488], ["C", 0.3333, 0.1667, 0.4488], ["C", 0.5, 0.5, 0.4488], ["C", 0.6667, 0.8333, 0.4488], ["C", 0.5, 1.0, 0.4488], ["C", 0.6667, 0.3333, 0.4488], ["C", 0.8333, 0.6667, 0.4488], ["C", 0.8333, 0.1667, 0.4488], ["Si", 1.0, 0.5, 0.4046], ["Si", 0.1667, 0.8333, 0.4046], ["Si", 0.0, 0.0, 0.4046], ["Si", 0.1667, 0.3333, 0.4046], ["Si", 0.3333, 0.6667, 0.4046], ["Si", 0.3333, 0.1667, 0.4046], ["Si", 0.5, 0.5, 0.4046], ["Si", 0.6667, 0.8333, 0.4046], ["Si", 0.5, 1.0, 0.4046], ["Si", 0.6667, 0.3333, 0.4046], ["Si", 0.8333, 0.6667, 0.4046], ["Si", 0.8333, 0.1667, 0.4046], ["C", 0.1667, 0.6667, 0.3898], ["C", 0.3333, 0.0, 0.3898], ["C", 0.1667, 0.1667, 0.3898], ["C", 0.3333, 0.5, 0.3898], ["C", 0.5, 0.8333, 0.3898], ["C", 0.5, 0.3333, 0.3898], ["C", 0.6667, 0.6667, 0.3898], ["C", 0.8333, 0.0, 0.3898], ["C", 0.6667, 0.1667, 0.3898], ["C", 0.8333, 0.5, 0.3898], ["C", 0.0, 0.8333, 0.3898], ["C", 0.0, 0.3333, 0.3898], ["H", 0.1667, 0.6667, 0.3649], ["H", 0.3333, 0.0, 0.3649], ["H", 0.1667, 0.1667, 0.3649], ["H", 0.3333, 0.5, 0.3649], ["H", 0.5, 0.8333, 0.3649], ["H", 0.5, 0.3333, 0.3649], ["H", 0.6667, 0.6667, 0.3649], ["H", 0.8333, 0.0, 0.3649], ["H", 0.6667, 0.1667, 0.3649], ["H", 0.8333, 0.5, 0.3649], ["H", 0.0, 0.8333, 0.3649], ["H", 0.0, 0.3333, 0.3649], ["Si", 0.9992, 0.4993, 0.0], ["Si", 0.166, 0.8325, 0.9993], ["Si", 0.9995, 0.9989, 1.0], ["Si", 0.1664, 0.3356, 0.0006], ["Si", 0.3308, 0.6676, 0.9997], ["Si", 0.3297, 0.1638, 0.9993], ["Si", 0.5002, 0.499, 0.9982], ["Si", 0.6661, 0.8323, 0.9994], ["Si", 0.4979, 0.9993, 0.9994], ["Si", 0.668, 0.3322, 0.9993], ["Si", 0.8325, 0.6708, 0.999], ["Si", 0.8309, 0.1663, 0.9994], ["C", 0.1645, 0.666, 0.0146], ["C", 0.332, 0.9989, 0.0146], ["C", 0.1656, 0.1674, 0.0142], ["C", 0.3348, 0.5021, 0.014], ["C", 0.4988, 0.8331, 0.0138], ["C", 0.499, 0.3315, 0.0133], ["C", 0.6642, 0.6656, 0.0144], ["C", 0.833, 0.0003, 0.0141], ["C", 0.6647, 0.1649, 0.0147], ["C", 0.8329, 0.5014, 0.0135], ["C", 0.0011, 0.8339, 0.0147], ["C", 0.9977, 0.3324, 0.0148], ["Si", 0.1661, 0.6666, 0.0587], ["Si", 0.3332, 0.9999, 0.0586], ["Si", 0.1665, 0.1666, 0.0586], ["Si", 0.3342, 0.5008, 0.0584], ["Si", 0.4998, 0.8332, 0.0584], ["Si", 0.4999, 0.333, 0.0581], ["Si", 0.666, 0.6663, 0.0584], ["Si", 0.8333, 0.0001, 0.0584], ["Si", 0.6661, 0.1662, 0.0586], ["Si", 0.8333, 0.5004, 0.0582], ["Si", 0.0003, 0.8334, 0.0586], ["Si", 0.9993, 0.333, 0.0588], ["C", 0.1667, 0.5, 0.0733], ["C", 0.3333, 0.8333, 0.0733], ["C", 0.1667, 1.0, 0.0733], ["C", 0.3333, 0.3333, 0.0733], ["C", 0.5, 0.6667, 0.0733], ["C", 0.5, 0.1667, 0.0733], ["C", 0.6667, 0.5, 0.0733], ["C", 0.8333, 0.8333, 0.0733], ["C", 0.6667, 1.0, 0.0733], ["C", 0.8333, 0.3333, 0.0733], ["C", 0.0, 0.6667, 0.0733], ["C", 0.0, 0.1667, 0.0733], ["Si", 0.1667, 0.5, 0.1175], ["Si", 0.3333, 0.8333, 0.1175], ["Si", 0.1667, 1.0, 0.1175], ["Si", 0.3333, 0.3333, 0.1175], ["Si", 0.5, 0.6667, 0.1175], ["Si", 0.5, 0.1667, 0.1175], ["Si", 0.6667, 0.5, 0.1175], ["Si", 0.8333, 0.8333, 0.1175], ["Si", 0.6667, 1.0, 0.1175], ["Si", 0.8333, 0.3333, 0.1175], ["Si", 0.0, 0.6667, 0.1175], ["Si", 0.0, 0.1667, 0.1175], ["C", 0.1667, 0.6667, 0.1323], ["C", 0.3333, 0.0, 0.1323], ["C", 0.1667, 0.1667, 0.1323], ["C", 0.3333, 0.5, 0.1323], ["C", 0.5, 0.8333, 0.1323], ["C", 0.5, 0.3333, 0.1323], ["C", 0.6667, 0.6667, 0.1323], ["C", 0.8333, 0.0, 0.1323], ["C", 0.6667, 0.1667, 0.1323], ["C", 0.8333, 0.5, 0.1323], ["C", 0.0, 0.8333, 0.1323], ["C", 0.0, 0.3333, 0.1323], ["Si", 0.1667, 0.6667, 0.1763], ["Si", 0.3333, 0.0, 0.1763], ["Si", 0.1667, 0.1667, 0.1763], ["Si", 0.3333, 0.5, 0.1763], ["Si", 0.5, 0.8333, 0.1763], ["Si", 0.5, 0.3333, 0.1763], ["Si", 0.6667, 0.6667, 0.1763], ["Si", 0.8333, 0.0, 0.1763], ["Si", 0.6667, 0.1667, 0.1763], ["Si", 0.8333, 0.5, 0.1763], ["Si", 0.0, 0.8333, 0.1763], ["Si", 0.0, 0.3333, 0.1763], ["C", 1.0, 0.5, 0.1909], ["C", 0.1667, 0.8333, 0.1909], ["C", 0.0, 0.0, 0.1909], ["C", 0.1667, 0.3333, 0.1909], ["C", 0.3333, 0.6667, 0.1909], ["C", 0.3333, 0.1667, 0.1909], ["C", 0.5, 0.5, 0.1909], ["C", 0.6667, 0.8333, 0.1909], ["C", 0.5, 1.0, 0.1909], ["C", 0.6667, 0.3333, 0.1909], ["C", 0.8333, 0.6667, 0.1909], ["C", 0.8333, 0.1667, 0.1909], ["Si", 1.0, 0.5, 0.2351], ["Si", 0.1667, 0.8333, 0.2351], ["Si", 0.0, 0.0, 0.2351], ["Si", 0.1667, 0.3333, 0.2351], ["Si", 0.3333, 0.6667, 0.2351], ["Si", 0.3333, 0.1667, 0.2351], ["Si", 0.5, 0.5, 0.2351], ["Si", 0.6667, 0.8333, 0.2351], ["Si", 0.5, 1.0, 0.2351], ["Si", 0.6667, 0.3333, 0.2351], ["Si", 0.8333, 0.6667, 0.2351], ["Si", 0.8333, 0.1667, 0.2351], ["C", 0.1667, 0.6667, 0.2498], ["C", 0.3333, 0.0, 0.2498], ["C", 0.1667, 0.1667, 0.2498], ["C", 0.3333, 0.5, 0.2498], ["C", 0.5, 0.8333, 0.2498], ["C", 0.5, 0.3333, 0.2498], ["C", 0.6667, 0.6667, 0.2498], ["C", 0.8333, 0.0, 0.2498], ["C", 0.6667, 0.1667, 0.2498], ["C", 0.8333, 0.5, 0.2498], ["C", 0.0, 0.8333, 0.2498], ["C", 0.0, 0.3333, 0.2498], ["H", 0.1667, 0.6667, 0.2748], ["H", 0.3333, 0.0, 0.2748], ["H", 0.1667, 0.1667, 0.2748], ["H", 0.3333, 0.5, 0.2748], ["H", 0.5, 0.8333, 0.2748], ["H", 0.5, 0.3333, 0.2748], ["H", 0.6667, 0.6667, 0.2748], ["H", 0.8333, 0.0, 0.2748], ["H", 0.6667, 0.1667, 0.2748], ["H", 0.8333, 0.5, 0.2748], ["H", 0.0, 0.8333, 0.2748], ["H", 0.0, 0.3333, 0.2748], ["O", 0.5022, 0.022, 0.6773], ["Ti", 0.6902, 0.3387, 0.8817], ["O", 0.8114, 0.167, 0.6774], ["Ti", 0.3013, 0.6817, 0.7222], ["O", 0.9837, 0.4714, 0.7848], ["Ti", 0.9401, 0.5765, 0.7594], ["O", 0.5372, 0.7362, 0.86], ["O", 0.9819, 0.1362, 0.8439], ["O", 0.7815, 0.5207, 0.7904], ["O", 0.6516, 0.8296, 0.7958], ["O", 0.09, 0.6168, 0.83], ["O", 0.6498, 0.1621, 0.7235], ["Ti", 0.4933, 0.6976, 0.8141], ["O", 0.3513, 0.7498, 0.8424], ["O", 0.3442, 0.175, 0.6762], ["O", 0.8297, 0.8471, 0.8408], ["Ti", 0.8447, 0.3402, 0.9348], ["Ti", 0.231, 0.8241, 0.831], ["O", 0.1591, 0.1228, 0.904], ["O", 0.0864, 0.3047, 0.7893], ["O", 0.3118, 0.6715, 0.9612], ["O", 0.1935, 0.0594, 0.7825], ["O", 0.1701, 0.3543, 0.9628], ["O", 0.4964, 0.3402, 0.7264], ["O", 0.3363, 0.325, 0.7926], ["O", 0.2108, 0.2033, 0.7268], ["O", 0.8215, 0.1713, 0.961], ["O", 0.8394, 0.6005, 0.8549], ["Mg", 0.7384, 0.6877, 0.7873], ["O", 0.7993, 0.3343, 0.8432], ["O", 0.502, 0.4969, 0.6792], ["O", 0.0341, 0.9013, 0.7291], ["O", 0.7106, 0.6636, 0.7365], ["O", 0.8219, 0.9763, 0.9106], ["Ti", 0.673, 0.5254, 0.7098], ["O", 0.8069, 0.6647, 0.679], ["O", 0.5566, 0.3085, 0.845], ["O", 0.5017, 0.4917, 0.9601], ["Ti", 0.8457, 0.3302, 0.7043], ["O", 0.9482, 0.3072, 0.7329], ["Mg", 0.8391, 0.8549, 0.7094], ["Ti", 0.1685, 0.4813, 0.9347], ["O", 0.6746, 0.8587, 0.6792], ["O", 0.9819, 0.7569, 0.779], ["O", 0.1381, 0.697, 0.74], ["O", 0.9766, 0.4722, 0.6775], ["Ti", 0.8174, 0.0019, 0.8241], ["O", 0.3339, 0.5035, 0.9144], ["Ti", 0.1365, 0.174, 0.809], ["Ti", 0.4955, 0.1653, 0.706], ["Ti", 0.8832, 0.5078, 0.8243], ["O", 0.4946, 0.9965, 0.9606], ["O", 0.6782, 0.3227, 0.9612], ["Ti", 0.9036, 0.163, 0.7647], ["O", 0.7953, 0.0051, 0.7323], ["O", 0.4931, 0.8848, 0.9076], ["O", 0.6822, 0.1921, 0.9066], ["Mg", 0.4945, 0.168, 0.937], ["O", 0.0041, 0.9915, 0.9615], ["O", 0.3226, 0.6205, 0.7867], ["O", 0.3962, 0.9941, 0.8513], ["O", 0.0015, 0.4864, 0.9611], ["Ti", 0.1607, 0.498, 0.8058], ["O", 0.9779, 0.8406, 0.909], ["O", 0.176, 0.8365, 0.9607], ["O", 0.1064, 0.8792, 0.851], ["O", 0.668, 0.0297, 0.8437], ["Ti", 0.3757, 0.216, 0.7652], ["O", 0.1881, 0.3407, 0.6762], ["Ti", 0.6438, 0.982, 0.7091], ["O", 0.3107, 0.6773, 0.6792], ["O", 0.8129, 0.4776, 0.7264], ["Ti", 0.3189, 0.3731, 0.7071], ["Mg", 0.2727, 0.069, 0.8725], ["O", 0.8341, 0.4624, 0.9065], ["Ti", 0.5136, 0.4897, 0.9169], ["O", 0.8309, 0.693, 0.962], ["Mg", 0.6271, 0.1785, 0.8165], ["Ti", 0.3149, 0.82, 0.9309], ["Ti", 0.1515, 0.005, 0.9337], ["Ti", 0.3516, 0.5909, 0.8742], ["O", 0.0092, 0.3402, 0.9125], ["O", 0.3308, 0.0443, 0.7303], ["O", 0.6572, 0.3325, 0.6778], ["Ti", 0.809, 0.8177, 0.9325], ["O", 0.2599, 0.2019, 0.8426], ["O", 0.5474, 0.562, 0.8117], ["O", 0.304, 0.9824, 0.9129], ["O", 0.5323, 0.33, 0.9068], ["O", 0.6756, 0.6597, 0.9088], ["O", 0.3108, 0.5172, 0.7276], ["Mg", 0.6723, 0.0003, 0.9347], ["Ti", 0.1617, 0.0236, 0.7019], ["O", 0.2759, 0.8672, 0.7915], ["O", 0.0005, 0.0049, 0.6773], ["Ti", 0.5071, 0.9103, 0.8653], ["O", 0.2413, 0.4724, 0.8423], ["O", 0.1707, 0.8786, 0.6771], ["Ti", 0.9215, 0.7871, 0.8672], ["O", 0.7703, 0.1416, 0.7902], ["O", 0.2276, 0.6609, 0.9046], ["O", 0.5066, 0.197, 0.7835], ["O", 0.4494, 0.4747, 0.8712], ["Mg", 0.9918, 0.1534, 0.8926], ["O", 0.3187, 0.1483, 0.9609], ["Ti", 0.1546, 0.8845, 0.7625], ["O", 0.9443, 0.0347, 0.7889], ["O", 0.4776, 0.841, 0.7276], ["O", 0.6751, 0.8423, 0.9613], ["Ti", 0.4407, 0.3775, 0.8349]]}, "structure_after_r2scan": {"lattice_angstrom": [[9.228, 5.328, 0.0], [-9.228, 5.328, 0.0], [0.0, 0.0, 42.844]], "sites_fractional": [["Si", 0.9963, 0.4951, 0.6402], ["Si", 0.1656, 0.8375, 0.6402], ["Si", 0.9985, 0.9994, 0.6392], ["Si", 0.1682, 0.3328, 0.6391], ["Si", 0.329, 0.6667, 0.6405], ["Si", 0.3346, 0.1665, 0.638], ["Si", 0.4994, 0.4993, 0.6404], ["Si", 0.6656, 0.8348, 0.6404], ["Si", 0.4981, 0.0008, 0.6386], ["Si", 0.6642, 0.3315, 0.6388], ["Si", 0.8293, 0.6647, 0.6402], ["Si", 0.8298, 0.1643, 0.639], ["C", 0.1626, 0.6665, 0.6264], ["C", 0.3328, 0.9998, 0.624], ["C", 0.1663, 0.1653, 0.6248], ["C", 0.3339, 0.502, 0.6256], ["C", 0.498, 0.8328, 0.6259], ["C", 0.4997, 0.3344, 0.6246], ["C", 0.6642, 0.6671, 0.6258], ["C", 0.832, 0.9993, 0.6251], ["C", 0.6652, 0.1665, 0.6242], ["C", 0.8315, 0.4992, 0.6255], ["C", 0.9963, 0.8313, 0.6253], ["C", 0.9996, 0.3308, 0.6252], ["Si", 0.1656, 0.6666, 0.5815], ["Si", 0.3332, 0.9998, 0.5805], ["Si", 0.1664, 0.1662, 0.5807], ["Si", 0.3339, 0.5007, 0.5812], ["Si", 0.4996, 0.833, 0.5813], ["Si", 0.5001, 0.3336, 0.5807], ["Si", 0.666, 0.6667, 0.5813], ["Si", 0.8331, 0.9998, 0.5809], ["Si", 0.6663, 0.1667, 0.5805], ["Si", 0.8331, 0.5, 0.5811], ["Si", 0.9991, 0.8325, 0.5811], ["Si", 0.9999, 0.3326, 0.581], ["C", 0.1667, 0.5, 0.5663], ["C", 0.3333, 0.8333, 0.5663], ["C", 0.1667, 1.0, 0.5663], ["C", 0.3333, 0.3333, 0.5663], ["C", 0.5, 0.6667, 0.5663], ["C", 0.5, 0.1667, 0.5663], ["C", 0.6667, 0.5, 0.5663], ["C", 0.8333, 0.8333, 0.5663], ["C", 0.6667, 1.0, 0.5663], ["C", 0.8333, 0.3333, 0.5663], ["C", 0.0, 0.6667, 0.5663], ["C", 0.0, 0.1667, 0.5663], ["Si", 0.1667, 0.5, 0.5221], ["Si", 0.3333, 0.8333, 0.5221], ["Si", 0.1667, 1.0, 0.5221], ["Si", 0.3333, 0.3333, 0.5221], ["Si", 0.5, 0.6667, 0.5221], ["Si", 0.5, 0.1667, 0.5221], ["Si", 0.6667, 0.5, 0.5221], ["Si", 0.8333, 0.8333, 0.5221], ["Si", 0.6667, 1.0, 0.5221], ["Si", 0.8333, 0.3333, 0.5221], ["Si", 0.0, 0.6667, 0.5221], ["Si", 0.0, 0.1667, 0.5221], ["C", 0.1667, 0.6667, 0.5074], ["C", 0.3333, 0.0, 0.5074], ["C", 0.1667, 0.1667, 0.5074], ["C", 0.3333, 0.5, 0.5074], ["C", 0.5, 0.8333, 0.5074], ["C", 0.5, 0.3333, 0.5074], ["C", 0.6667, 0.6667, 0.5074], ["C", 0.8333, 0.0, 0.5074], ["C", 0.6667, 0.1667, 0.5074], ["C", 0.8333, 0.5, 0.5074], ["C", 0.0, 0.8333, 0.5074], ["C", 0.0, 0.3333, 0.5074], ["Si", 0.1667, 0.6667, 0.4633], ["Si", 0.3333, 0.0, 0.4633], ["Si", 0.1667, 0.1667, 0.4633], ["Si", 0.3333, 0.5, 0.4633], ["Si", 0.5, 0.8333, 0.4633], ["Si", 0.5, 0.3333, 0.4633], ["Si", 0.6667, 0.6667, 0.4633], ["Si", 0.8333, 0.0, 0.4633], ["Si", 0.6667, 0.1667, 0.4633], ["Si", 0.8333, 0.5, 0.4633], ["Si", 0.0, 0.8333, 0.4633], ["Si", 0.0, 0.3333, 0.4633], ["C", 1.0, 0.5, 0.4488], ["C", 0.1667, 0.8333, 0.4488], ["C", 0.0, 0.0, 0.4488], ["C", 0.1667, 0.3333, 0.4488], ["C", 0.3333, 0.6667, 0.4488], ["C", 0.3333, 0.1667, 0.4488], ["C", 0.5, 0.5, 0.4488], ["C", 0.6667, 0.8333, 0.4488], ["C", 0.5, 1.0, 0.4488], ["C", 0.6667, 0.3333, 0.4488], ["C", 0.8333, 0.6667, 0.4488], ["C", 0.8333, 0.1667, 0.4488], ["Si", 1.0, 0.5, 0.4046], ["Si", 0.1667, 0.8333, 0.4046], ["Si", 0.0, 0.0, 0.4046], ["Si", 0.1667, 0.3333, 0.4046], ["Si", 0.3333, 0.6667, 0.4046], ["Si", 0.3333, 0.1667, 0.4046], ["Si", 0.5, 0.5, 0.4046], ["Si", 0.6667, 0.8333, 0.4046], ["Si", 0.5, 1.0, 0.4046], ["Si", 0.6667, 0.3333, 0.4046], ["Si", 0.8333, 0.6667, 0.4046], ["Si", 0.8333, 0.1667, 0.4046], ["C", 0.1667, 0.6667, 0.3898], ["C", 0.3333, 0.0, 0.3898], ["C", 0.1667, 0.1667, 0.3898], ["C", 0.3333, 0.5, 0.3898], ["C", 0.5, 0.8333, 0.3898], ["C", 0.5, 0.3333, 0.3898], ["C", 0.6667, 0.6667, 0.3898], ["C", 0.8333, 0.0, 0.3898], ["C", 0.6667, 0.1667, 0.3898], ["C", 0.8333, 0.5, 0.3898], ["C", 0.0, 0.8333, 0.3898], ["C", 0.0, 0.3333, 0.3898], ["H", 0.1667, 0.6667, 0.3649], ["H", 0.3333, 0.0, 0.3649], ["H", 0.1667, 0.1667, 0.3649], ["H", 0.3333, 0.5, 0.3649], ["H", 0.5, 0.8333, 0.3649], ["H", 0.5, 0.3333, 0.3649], ["H", 0.6667, 0.6667, 0.3649], ["H", 0.8333, 0.0, 0.3649], ["H", 0.6667, 0.1667, 0.3649], ["H", 0.8333, 0.5, 0.3649], ["H", 0.0, 0.8333, 0.3649], ["H", 0.0, 0.3333, 0.3649], ["Si", 0.0009, 0.4986, 0.0008], ["Si", 0.1677, 0.8332, 0.0002], ["Si", 0.0017, 0.9988, 0.9998], ["Si", 0.1688, 0.3365, 0.0006], ["Si", 0.334, 0.6672, 0.0006], ["Si", 0.3311, 0.1638, 0.9995], ["Si", 0.5016, 0.4994, 0.9996], ["Si", 0.6681, 0.8325, 0.9999], ["Si", 0.5004, 0.9995, 0.0001], ["Si", 0.6704, 0.3324, 1.0], ["Si", 0.8338, 0.6705, 0.9994], ["Si", 0.8328, 0.1659, 0.9999], ["C", 0.1665, 0.666, 0.0147], ["C", 0.334, 0.9996, 0.0149], ["C", 0.1671, 0.1677, 0.014], ["C", 0.3364, 0.5016, 0.0147], ["C", 0.5013, 0.8334, 0.0143], ["C", 0.5008, 0.3314, 0.0133], ["C", 0.6659, 0.6658, 0.0147], ["C", 0.8353, 0.0001, 0.0141], ["C", 0.6668, 0.1653, 0.0151], ["C", 0.8349, 0.502, 0.0137], ["C", 0.0021, 0.8337, 0.0148], ["C", 0.9998, 0.3321, 0.015], ["Si", 0.1663, 0.6665, 0.0588], ["Si", 0.3335, 0.0, 0.0587], ["Si", 0.1665, 0.1666, 0.0584], ["Si", 0.3343, 0.5006, 0.0587], ["Si", 0.5003, 0.8332, 0.0585], ["Si", 0.5, 0.3327, 0.0582], ["Si", 0.6662, 0.6664, 0.0586], ["Si", 0.8338, 0.0001, 0.0584], ["Si", 0.6664, 0.1662, 0.0588], ["Si", 0.8336, 0.5006, 0.0583], ["Si", 0.0004, 0.8333, 0.0586], ["Si", 0.9996, 0.3327, 0.0588], ["C", 0.1667, 0.5, 0.0733], ["C", 0.3333, 0.8333, 0.0733], ["C", 0.1667, 1.0, 0.0733], ["C", 0.3333, 0.3333, 0.0733], ["C", 0.5, 0.6667, 0.0733], ["C", 0.5, 0.1667, 0.0733], ["C", 0.6667, 0.5, 0.0733], ["C", 0.8333, 0.8333, 0.0733], ["C", 0.6667, 1.0, 0.0733], ["C", 0.8333, 0.3333, 0.0733], ["C", 0.0, 0.6667, 0.0733], ["C", 0.0, 0.1667, 0.0733], ["Si", 0.1667, 0.5, 0.1175], ["Si", 0.3333, 0.8333, 0.1175], ["Si", 0.1667, 1.0, 0.1175], ["Si", 0.3333, 0.3333, 0.1175], ["Si", 0.5, 0.6667, 0.1175], ["Si", 0.5, 0.1667, 0.1175], ["Si", 0.6667, 0.5, 0.1175], ["Si", 0.8333, 0.8333, 0.1175], ["Si", 0.6667, 1.0, 0.1175], ["Si", 0.8333, 0.3333, 0.1175], ["Si", 0.0, 0.6667, 0.1175], ["Si", 0.0, 0.1667, 0.1175], ["C", 0.1667, 0.6667, 0.1323], ["C", 0.3333, 0.0, 0.1323], ["C", 0.1667, 0.1667, 0.1323], ["C", 0.3333, 0.5, 0.1323], ["C", 0.5, 0.8333, 0.1323], ["C", 0.5, 0.3333, 0.1323], ["C", 0.6667, 0.6667, 0.1323], ["C", 0.8333, 0.0, 0.1323], ["C", 0.6667, 0.1667, 0.1323], ["C", 0.8333, 0.5, 0.1323], ["C", 0.0, 0.8333, 0.1323], ["C", 0.0, 0.3333, 0.1323], ["Si", 0.1667, 0.6667, 0.1763], ["Si", 0.3333, 0.0, 0.1763], ["Si", 0.1667, 0.1667, 0.1763], ["Si", 0.3333, 0.5, 0.1763], ["Si", 0.5, 0.8333, 0.1763], ["Si", 0.5, 0.3333, 0.1763], ["Si", 0.6667, 0.6667, 0.1763], ["Si", 0.8333, 0.0, 0.1763], ["Si", 0.6667, 0.1667, 0.1763], ["Si", 0.8333, 0.5, 0.1763], ["Si", 0.0, 0.8333, 0.1763], ["Si", 0.0, 0.3333, 0.1763], ["C", 1.0, 0.5, 0.1909], ["C", 0.1667, 0.8333, 0.1909], ["C", 0.0, 0.0, 0.1909], ["C", 0.1667, 0.3333, 0.1909], ["C", 0.3333, 0.6667, 0.1909], ["C", 0.3333, 0.1667, 0.1909], ["C", 0.5, 0.5, 0.1909], ["C", 0.6667, 0.8333, 0.1909], ["C", 0.5, 1.0, 0.1909], ["C", 0.6667, 0.3333, 0.1909], ["C", 0.8333, 0.6667, 0.1909], ["C", 0.8333, 0.1667, 0.1909], ["Si", 1.0, 0.5, 0.2351], ["Si", 0.1667, 0.8333, 0.2351], ["Si", 0.0, 0.0, 0.2351], ["Si", 0.1667, 0.3333, 0.2351], ["Si", 0.3333, 0.6667, 0.2351], ["Si", 0.3333, 0.1667, 0.2351], ["Si", 0.5, 0.5, 0.2351], ["Si", 0.6667, 0.8333, 0.2351], ["Si", 0.5, 1.0, 0.2351], ["Si", 0.6667, 0.3333, 0.2351], ["Si", 0.8333, 0.6667, 0.2351], ["Si", 0.8333, 0.1667, 0.2351], ["C", 0.1667, 0.6667, 0.2498], ["C", 0.3333, 0.0, 0.2498], ["C", 0.1667, 0.1667, 0.2498], ["C", 0.3333, 0.5, 0.2498], ["C", 0.5, 0.8333, 0.2498], ["C", 0.5, 0.3333, 0.2498], ["C", 0.6667, 0.6667, 0.2498], ["C", 0.8333, 0.0, 0.2498], ["C", 0.6667, 0.1667, 0.2498], ["C", 0.8333, 0.5, 0.2498], ["C", 0.0, 0.8333, 0.2498], ["C", 0.0, 0.3333, 0.2498], ["H", 0.1667, 0.6667, 0.2748], ["H", 0.3333, 0.0, 0.2748], ["H", 0.1667, 0.1667, 0.2748], ["H", 0.3333, 0.5, 0.2748], ["H", 0.5, 0.8333, 0.2748], ["H", 0.5, 0.3333, 0.2748], ["H", 0.6667, 0.6667, 0.2748], ["H", 0.8333, 0.0, 0.2748], ["H", 0.6667, 0.1667, 0.2748], ["H", 0.8333, 0.5, 0.2748], ["H", 0.0, 0.8333, 0.2748], ["H", 0.0, 0.3333, 0.2748], ["O", 0.5023, 0.0121, 0.6772], ["Ti", 0.6874, 0.3236, 0.8831], ["O", 0.8115, 0.1575, 0.6773], ["Ti", 0.3089, 0.6707, 0.7207], ["O", 0.9873, 0.4476, 0.785], ["Ti", 0.9487, 0.5517, 0.7584], ["O", 0.5281, 0.7051, 0.851], ["O", 0.9867, 0.1202, 0.8421], ["O", 0.7878, 0.4925, 0.7879], ["O", 0.6865, 0.8041, 0.794], ["O", 0.085, 0.5889, 0.83], ["O", 0.6485, 0.151, 0.7236], ["Ti", 0.5246, 0.6596, 0.8094], ["O", 0.3121, 0.7018, 0.8599], ["O", 0.3436, 0.1681, 0.6767], ["O", 0.8417, 0.8411, 0.847], ["Ti", 0.8474, 0.338, 0.9362], ["Ti", 0.2288, 0.7884, 0.8349], ["O", 0.1648, 0.1173, 0.9023], ["O", 0.0822, 0.284, 0.7872], ["O", 0.3212, 0.6697, 0.9622], ["O", 0.1963, 0.0399, 0.7815], ["O", 0.1763, 0.3589, 0.9629], ["O", 0.4993, 0.3274, 0.7267], ["O", 0.3251, 0.3082, 0.7898], ["O", 0.214, 0.1928, 0.7272], ["O", 0.8228, 0.169, 0.9616], ["O", 0.8355, 0.5821, 0.8523], ["Mg", 0.7611, 0.6645, 0.7815], ["O", 0.7882, 0.3119, 0.8438], ["O", 0.5029, 0.4875, 0.6794], ["O", 0.0362, 0.8875, 0.7297], ["O", 0.7107, 0.6496, 0.735], ["O", 0.8252, 0.9754, 0.9115], ["Ti", 0.6746, 0.5123, 0.7081], ["O", 0.8092, 0.6575, 0.6787], ["O", 0.5303, 0.2452, 0.8517], ["O", 0.5014, 0.494, 0.9611], ["Ti", 0.8455, 0.3195, 0.7036], ["O", 0.9423, 0.297, 0.7337], ["Mg", 0.839, 0.8411, 0.7085], ["Ti", 0.1677, 0.4839, 0.9345], ["O", 0.674, 0.8496, 0.679], ["O", 0.9841, 0.7307, 0.7771], ["O", 0.1494, 0.6802, 0.7398], ["O", 0.9787, 0.4653, 0.6778], ["Ti", 0.8174, 0.9774, 0.8244], ["O", 0.3353, 0.5016, 0.9099], ["Ti", 0.1296, 0.1541, 0.8076], ["Ti", 0.4955, 0.1552, 0.7052], ["Ti", 0.8793, 0.4828, 0.8237], ["O", 0.4984, 0.9967, 0.9614], ["O", 0.6829, 0.3239, 0.9618], ["Ti", 0.8979, 0.1446, 0.7647], ["O", 0.7958, 0.993, 0.7318], ["O", 0.4921, 0.8656, 0.9084], ["O", 0.6786, 0.1827, 0.9088], ["Mg", 0.4972, 0.1659, 0.9379], ["O", 0.0091, 0.9908, 0.9612], ["O", 0.3345, 0.6012, 0.7953], ["O", 0.4078, 0.9605, 0.8488], ["O", 0.0011, 0.4827, 0.9618], ["Ti", 0.1549, 0.4691, 0.807], ["O", 0.9782, 0.8315, 0.9096], ["O", 0.1789, 0.8403, 0.9617], ["O", 0.1185, 0.8572, 0.8534], ["O", 0.6711, 0.9959, 0.8448], ["Ti", 0.3728, 0.2009, 0.7646], ["O", 0.1881, 0.3352, 0.6769], ["Ti", 0.6452, 0.9727, 0.7085], ["O", 0.3169, 0.6684, 0.6786], ["O", 0.8139, 0.4659, 0.7257], ["Ti", 0.3198, 0.362, 0.7068], ["Mg", 0.2974, 0.0627, 0.8711], ["O", 0.835, 0.4548, 0.9063], ["Ti", 0.5142, 0.4894, 0.9193], ["O", 0.8298, 0.6909, 0.9623], ["Mg", 0.6132, 0.1384, 0.8212], ["Ti", 0.3128, 0.8163, 0.9336], ["Ti", 0.159, 0.0063, 0.9333], ["Ti", 0.3436, 0.5362, 0.8675], ["O", 0.0115, 0.3368, 0.9133], ["O", 0.3372, 0.033, 0.7313], ["O", 0.659, 0.3255, 0.6778], ["Ti", 0.8108, 0.8168, 0.9329], ["O", 0.2625, 0.1708, 0.8384], ["O", 0.5695, 0.521, 0.8057], ["O", 0.3149, 0.9853, 0.9131], ["O", 0.538, 0.3362, 0.9088], ["O", 0.6702, 0.6572, 0.9089], ["O", 0.3211, 0.5094, 0.7291], ["Mg", 0.6725, 0.9982, 0.9349], ["Ti", 0.1585, 0.0086, 0.7022], ["O", 0.2673, 0.8372, 0.7939], ["O", 0.002, 0.997, 0.6778], ["Ti", 0.5016, 0.8674, 0.8666], ["O", 0.1864, 0.4103, 0.8448], ["O", 0.172, 0.8685, 0.6775], ["Ti", 0.9303, 0.7672, 0.8689], ["O", 0.7651, 0.1182, 0.7911], ["O", 0.1871, 0.6573, 0.9144], ["O", 0.5004, 0.2055, 0.7914], ["O", 0.4439, 0.4411, 0.8609], ["Mg", 0.9955, 0.1465, 0.8917], ["O", 0.3212, 0.1493, 0.961], ["Ti", 0.1647, 0.8654, 0.7633], ["O", 0.9464, 0.0182, 0.7879], ["O", 0.4824, 0.8316, 0.7284], ["O", 0.6784, 0.8416, 0.9617], ["Ti", 0.4483, 0.3283, 0.8278]]}, "definitions": "The barrier for holes is the channel's valence edge less the insulator's, and that for electrons is the insulator's conduction edge less the channel's. By our own rule, the glass's valence edge passes over one filled level for every 20 anions, which in oxides usually puts it 0.2 to 0.7 eV under the highest, and with nitrogen can put it further. Its conduction edge passes over up to as many empty levels that are spread over fewer than ten atoms.", "run_times": ["r²SCAN and HSE06 on the channel's crystal (8 atoms): 8 s on 16 vCPUs (Intel Xeon).", "melt, quench and vibrations of the glass with PET-MAD, 6 runs (112 atoms): 972 to 2,424 s each on 4 vCPUs (AMD EPYC, Intel Xeon).", "r²SCAN relaxation of the glass in the DFT code, 6 runs (112 atoms): 148 to 806 s each on 16 vCPUs (AMD EPYC).", "levels of the glass in the DFT code, once with HSE06 and twice with dielectric-dependent PBE0, 6 runs (112 atoms): 353 to 775 s each on 16 vCPUs (AMD EPYC, Intel Xeon).", "melt and quench of the insulator on the channel with PET-MAD, 10 runs (278 atoms): 1,102 to 1,633 s each on 16 vCPUs (AMD EPYC).", "r²SCAN relaxation of the stack in the DFT code, 10 runs (374 atoms): 204 to 408 s each on 16 vCPUs (AMD EPYC, Intel Xeon)."]}